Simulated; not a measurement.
{"formula": "Ti5Ru4Cu", "space_group": "P4/mmm", "property": "orbital make-up of the electronic states", "method": {"name": "r²SCAN, with Löwdin's projections of the states", "program": "our DFT code", "known_error": "In our tests on 61 crystals, our DFT code and VASP agreed within 0.05 eV on a centre and 1 point on a share nine times in ten, but another choice of orbitals often changes a share by 10 to 60% of itself, and typically moves a centre by 0.1 eV, or by 0.3 for an early metal's d and 0.7 for a metal's p."}, "notes": ["Our DFT code projects the states on free atoms' orbitals, made orthogonal by Löwdin's method, and our own script averages over energy, so counts and shares are approximate.", "A shell's centre is the mean energy of the middle 80% of its filled states, over all its element's atoms, and its marks are the means around their 10% and 90% points. Its count includes its share of the bonds, so a formally empty shell has one too.", "Energies are from the Fermi level, and states are counted down to −12 eV, or −17 for Ti 3d. A shell may have gaps between its marks, so its centre is a mean and needn't be a level. Weight in a distant band can pull a mark far out, and the centre too.", "Densities of states are of both spins, and are converged to about 5%, except beside narrow peaks and in dips. Those at the Fermi level are averaged over about 0.1 eV, so beside a steep edge they take in its tail.", "The rest of the states lies in shells that aren't named, such as most elements' outer s, or in no orbital, as between the atoms. Most metals' empty p shells aren't projected on, so their neighbours' counts and shares take in part of that weight."], "values": {"filled_shells": {"Ti 3d": {"electrons_per_atom": 2.8, "centre_eV": -2.51, "lower_mark_eV": -4.5, "upper_mark_eV": -0.4}, "Ru 4d": {"electrons_per_atom": 7.4, "centre_eV": -3.01, "lower_mark_eV": -4.5, "upper_mark_eV": -1.6}, "Cu 3d": {"electrons_per_atom": 9.6, "centre_eV": -3.44, "lower_mark_eV": -4.2, "upper_mark_eV": -2.4}}, "states_at_the_fermi_level_per_eV_per_atom": 0.53, "mean_states_per_eV_per_atom_in_ranges_from_the_fermi_level": {"−1.5 to 0 eV": 0.58, "−0.3 to 0 eV": 0.64, "0 to 0.3 eV": 0.43, "0 to 1.5 eV": 1.21}, "shares_at_the_fermi_level_percent": {"Ti 3d": 63, "Ru 4d": 13, "Cu 3d": 6, "the rest": 19}, "states_at_the_fermi_level_per_eV_per_atom_of_its_element": {"Ti 3d": 0.66, "Ru 4d": 0.17, "Cu 3d": 0.29}}, "structure": {"cell": {"a": 3.066, "c": 15.311}, "sites": [["Ti", "1a", 0, 0, 0], ["Ti", "2g", 0, 0, 0.2001], ["Ti", "2g", 0, 0, 0.3997], ["Ru", "2h", 0.5, 0.5, 0.1002], ["Ru", "2h", 0.5, 0.5, 0.3012], ["Cu", "1d", 0.5, 0.5, 0.5]], "relaxed_in": "r²SCAN", "starting_structure": "a calculated one from the Alexandria database"}, "ground_state": {"method": "r²SCAN", "program": "our DFT code", "energy_above_hull_meV_per_atom": 29, "magnetic_order": "none"}, "notes_on_the_results": {"notes": ["Within 1.5 eV of the Fermi level the density of states, per eV and atom and averaged over about 0.1 eV, is highest (2.61) at +1.15 eV. Within 1.5 eV of the Fermi level it is lowest (0.31) at +0.40 eV."]}, "run_times": {"this_property": ["Our DFT code, r²SCAN single point with density of states (10 atoms, 432 k-points, 2,205-point k-mesh for the density of states): 22 s on 16 vCPUs (AMD EPYC)."]}}